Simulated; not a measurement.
{"series": "F (off-centre in a vacancy of Al) paired with another guest in Al", "what_changes": "the other guest", "about": "These values are gathered from the members' own records, and the series may have further members that aren't given here. A pair of members is compared in the methods that have both. The methods disagree on it if two put it in opposite orders, each by more than any stated margin, and it's otherwise too close to tell if one is within that margin. Signs are counted likewise. A percentage is null where the mean size is within the margin. Agreement between methods doesn't show that they're right.", "quantities": [{"quantity": "the greatest binding energy among the forms calculated, positive where the two attract, in eV", "methods_and_checks": ["Plane-wave PAW DFT in VASP 6.6.1, at 0 K and with no zero-point energy, in one periodic supercell of the ideal crystal. The learned potential PET-MAD proposed starts, and r²SCAN relaxed them. PBEsol and RPBE are single points on those structures, scaled to each one's own volume, and might themselves prefer others. r²SCAN is corrected to a denser k-mesh, on which the other two ran self-consistently. All three share r²SCAN's correction for elastic images. Against five measured pairs of substitutional metals in Cu and Ag, r²SCAN's mean error is 0.03 eV (29%), and it missed our mark on their differences, so close members may be out of order. It binds six measured pairs with interstitial guests in Nb and Ta 8 to 80% too weakly, which met our mark for two interstitials, and missed it for an interstitial with a substitutional guest. Compounds haven't been checked. In three tests in Al and Cu, a larger cell moved r²SCAN's values by 0.001 to 0.08 eV (2 to 60%)."], "members": [{"member": "Cu (in place of Al)", "note": "r²SCAN's are 2.40 Å apart. Its own record lists doubts.", "r²SCAN": 0.113, "PBEsol": 0.053, "RPBE": 0.08}, {"member": "F (off-centre in a vacancy of Al)", "note": "r²SCAN's are 2.27 Å apart. Its own record lists doubts.", "r²SCAN": 1.115, "PBEsol": 0.902, "RPBE": 0.977}, {"member": "H (between the sites)", "note": "r²SCAN's are 2.56 Å apart. Its own record lists doubts.", "r²SCAN": 0.468, "PBEsol": 0.378, "RPBE": 0.387}, {"member": "Mn (in place of Al)", "note": "r²SCAN's are 3.41 Å apart. Its own record lists doubts.", "r²SCAN": 0.062, "PBEsol": 0.085, "RPBE": 0.061}, {"member": "N (between the sites)", "note": "r²SCAN's are 2.69 Å apart. Its own record lists doubts.", "r²SCAN": 0.383, "PBEsol": 0.296, "RPBE": 0.298}, {"member": "O (between the sites)", "note": "r²SCAN's are 2.33 Å apart. Its own record lists doubts.", "r²SCAN": 0.353, "PBEsol": 0.292, "RPBE": 0.273}, {"member": "Ru (in place of Al)", "note": "r²SCAN's are 3.37 Å apart. Its own record lists doubts.", "r²SCAN": 0.138, "PBEsol": 0.121, "RPBE": 0.1}, {"member": "Si (in place of Al)", "note": "r²SCAN's are 3.23 Å apart. Its own record lists doubts.", "r²SCAN": 0.112, "PBEsol": 0.072, "RPBE": 0.076}, {"member": "Ti (in place of Al)", "note": "r²SCAN's are 3.52 Å apart. Its own record lists doubts.", "r²SCAN": 0.1, "PBEsol": 0.101, "RPBE": 0.087}], "agreement": {"margin": 0.02, "all methods": {"on_each_member's_sign": {"agree": 9, "disagree": 0}, "on_each_pair's_order": {"agree": 27, "disagree": 1, "too_close_to_tell": 8}}, "PBEsol against r²SCAN": {"on_each_member's_sign": {"agree": 9, "disagree": 0}, "on_each_pair's_order": {"agree": 28, "disagree": 1, "too_close_to_tell": 7}, "mean_difference": -0.0604, "mean_absolute_difference_as_percent_of_the_mean_size": 20.8, "mean_absolute_difference_in_changes_between_members_as_percent_of_their_mean_size": 22.6}, "RPBE against r²SCAN": {"on_each_member's_sign": {"agree": 9, "disagree": 0}, "on_each_pair's_order": {"agree": 29, "disagree": 0, "too_close_to_tell": 7}, "mean_difference": -0.0561, "mean_absolute_difference_as_percent_of_the_mean_size": 17.8, "mean_absolute_difference_in_changes_between_members_as_percent_of_their_mean_size": 14.8}}}, {"quantity": "the binding energy of the closest form calculated (r²SCAN's lowest of any within 0.15 Å of the least distance), positive where the two attract, in eV", "methods_and_checks": ["Plane-wave PAW DFT in VASP 6.6.1, at 0 K and with no zero-point energy, in one periodic supercell of the ideal crystal. The learned potential PET-MAD proposed starts, and r²SCAN relaxed them. PBEsol and RPBE are single points on those structures, scaled to each one's own volume, and might themselves prefer others. r²SCAN is corrected to a denser k-mesh, on which the other two ran self-consistently. All three share r²SCAN's correction for elastic images. Against five measured pairs of substitutional metals in Cu and Ag, r²SCAN's mean error is 0.03 eV (29%), and it missed our mark on their differences, so close members may be out of order. It binds six measured pairs with interstitial guests in Nb and Ta 8 to 80% too weakly, which met our mark for two interstitials, and missed it for an interstitial with a substitutional guest. Compounds haven't been checked. In three tests in Al and Cu, a larger cell moved r²SCAN's values by 0.001 to 0.08 eV (2 to 60%)."], "members": [{"member": "Cu (in place of Al)", "note": "r²SCAN's are 2.40 Å apart. Its own record lists doubts.", "r²SCAN": 0.113, "PBEsol": 0.053, "RPBE": 0.08}, {"member": "F (off-centre in a vacancy of Al)", "note": "r²SCAN's are 2.27 Å apart. Its own record lists doubts.", "r²SCAN": 1.115, "PBEsol": 0.902, "RPBE": 0.977}, {"member": "H (between the sites)", "note": "r²SCAN's are 2.15 Å apart. Its own record lists doubts.", "r²SCAN": 0.376, "PBEsol": 0.267, "RPBE": 0.29}, {"member": "Mn (in place of Al)", "note": "r²SCAN's are 3.41 Å apart. Its own record lists doubts.", "r²SCAN": 0.062, "PBEsol": 0.085, "RPBE": 0.061}, {"member": "N (between the sites)", "note": "r²SCAN's are 2.46 Å apart. Its own record lists doubts.", "r²SCAN": 0.286, "PBEsol": 0.241, "RPBE": 0.23}, {"member": "O (between the sites)", "note": "r²SCAN's are 2.33 Å apart. Its own record lists doubts.", "r²SCAN": 0.353, "PBEsol": 0.292, "RPBE": 0.273}, {"member": "Ru (in place of Al)", "note": "r²SCAN's are 3.37 Å apart. Its own record lists doubts.", "r²SCAN": 0.138, "PBEsol": 0.121, "RPBE": 0.1}, {"member": "Si (in place of Al)", "note": "r²SCAN's are 2.59 Å apart. Its own record lists doubts.", "r²SCAN": -0.077, "PBEsol": -0.099, "RPBE": -0.049}, {"member": "Ti (in place of Al)", "note": "r²SCAN's are 2.12 Å apart. Its own record lists doubts.", "r²SCAN": -0.132, "PBEsol": -0.146, "RPBE": -0.154}], "agreement": {"margin": 0.02, "all methods": {"on_each_member's_sign": {"agree": 9, "disagree": 0}, "on_each_pair's_order": {"agree": 33, "disagree": 2, "too_close_to_tell": 1}}, "PBEsol against r²SCAN": {"on_each_member's_sign": {"agree": 9, "disagree": 0}, "on_each_pair's_order": {"agree": 34, "disagree": 2}, "mean_difference": -0.0576, "mean_absolute_difference_as_percent_of_the_mean_size": 21.3, "mean_absolute_difference_in_changes_between_members_as_percent_of_their_mean_size": 19.1}, "RPBE against r²SCAN": {"on_each_member's_sign": {"agree": 9, "disagree": 0}, "on_each_pair's_order": {"agree": 33, "disagree": 0, "too_close_to_tell": 3}, "mean_difference": -0.0473, "mean_absolute_difference_as_percent_of_the_mean_size": 18.2, "mean_absolute_difference_in_changes_between_members_as_percent_of_their_mean_size": 14.9}}}]}